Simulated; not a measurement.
{"formula": "Li2AlO(BO3)", "space_group": "P2_1/c", "property": "electric field gradients and quadrupole couplings", "method": {"name": "r²SCAN", "program": "dft", "known_error": "In our tests on 74 crystals, 83 quadrupole couplings of various elements lay typically 10% from the measured ones, and within 25% four times in five, though small ones can be far off."}, "notes": ["The gradients are for atoms at rest. Vzz is the tensor's principal value of largest size. A coupling is the size of eQVzz/h, for the isotope's tabulated quadrupole moment Q (Stone, IAEA, INDC(NDS)-0833, 2021). A site's number counts its element's sites in the structure's order.", "The remaining notes are on the crystal's structure and ground state.", "The gap in r²SCAN is typically 20 to 30% too narrow, by our tests."], "caution": "Some of these results are doubtful; see the notes after them.", "structure": {"cell": {"a": 6.282, "b": 5.049, "c": 10.27, "beta": 95.79}, "sites": [["Li", "4e", 0.1061, 0.1368, 0.2882], ["Li", "4e", 0.2257, 0.1714, 0.5721], ["Al", "4e", 0.4988, 0.6489, 0.658], ["B", "4e", 0.2013, 0.6773, 0.4409], ["O", "4e", 0.0505, 0.7022, 0.8598], ["O", "4e", 0.2642, 0.087, 0.9206], ["O", "4e", 0.3026, 0.6942, 0.0495], ["O", "4e", 0.3992, 0.1441, 0.2157]], "relaxed_in": "r²SCAN", "starting_structure": "a measured one from the Crystallography Open Database"}, "values": {"sites": {"Li1": {"Vzz_1e21_V_per_m2": -0.198, "asymmetry": 0.55, "isotope": "7Li", "quadrupole_coupling_size_MHz": 0.192, "highest_NQR_line_MHz": 0.101}, "Li2": {"Vzz_1e21_V_per_m2": 0.103, "asymmetry": 0.38, "isotope": "7Li", "quadrupole_coupling_size_MHz": 0.099, "highest_NQR_line_MHz": 0.051}, "Al": {"Vzz_1e21_V_per_m2": 1.53, "asymmetry": 0.4, "Vzz_axis": "at 67° to its shortest bond (to O)", "isotope": "27Al", "quadrupole_coupling_size_MHz": 5.43, "highest_NQR_line_MHz": 1.58}, "B": {"Vzz_1e21_V_per_m2": 2.73, "asymmetry": 0.38, "isotope": "11B", "quadrupole_coupling_size_MHz": 2.68, "highest_NQR_line_MHz": 1.37}, "O1": {"Vzz_1e21_V_per_m2": -6.52, "asymmetry": 0.54, "isotope": "17O", "quadrupole_coupling_size_MHz": 4.03, "highest_NQR_line_MHz": 1.15}, "O2": {"Vzz_1e21_V_per_m2": -6.95, "asymmetry": 0.83, "isotope": "17O", "quadrupole_coupling_size_MHz": 4.3, "highest_NQR_line_MHz": 1.17}, "O3": {"Vzz_1e21_V_per_m2": 6.23, "asymmetry": 0.47, "isotope": "17O", "quadrupole_coupling_size_MHz": 3.86, "highest_NQR_line_MHz": 1.11}, "O4": {"Vzz_1e21_V_per_m2": 2.72, "asymmetry": 0.53, "isotope": "17O", "quadrupole_coupling_size_MHz": 1.68, "highest_NQR_line_MHz": 0.481}}}, "ground_state": {"method": "r²SCAN", "program": "dft", "energy_above_hull_meV_per_atom": 13, "magnetic_order": "none"}, "notes_on_the_results": {"notes": ["By Löwdin's projections, Al's p orbital along the axis of Vzz holds 0.39 electrons, and the two across it 0.40 each on average. These counts move charge from anions to cations, so they compare only between sites with like neighbours, and to about 0.03 electron. In our tests an imbalance of under 0.2 electron followed the gradient poorly.", "Where the asymmetry is near 1, Vzz's sign and axis say little."]}, "run_times": {"this_property": ["r²SCAN single point with electric field gradients (32 atoms, 120 k-points): 7 s on 16 vCPUs (AMD EPYC).", "r²SCAN single point (32 atoms, 120 k-points): 12 s on 16 vCPUs (AMD EPYC).", "Together these used 5.1 vCPU-minutes."]}}